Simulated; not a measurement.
{"what": "Modifying a surface, as before an etch: O replaced by 2 Cl, on bare monoclinic ZrO₂(-111)", "coverage": "4 exchanges in the cell, which is 3.0 per nm², or 4/3 for each (1×1) cell of the unreconstructed face", "series": "The coverage changes, through 1, 2, 4, 7 and 9 in the cell.", "method": "Plane-wave PAW DFT in our DFT code, with a smooth cutoff centred on 570 eV, a Γ-centred 2×2 mesh, a dipole correction, and Gaussian smearing of 0.02 eV, extrapolated to zero. Slabs and gases were relaxed in r²SCAN+rVV10. RPBE, rev-vdW-DF2 and HSE06 are single points on the r²SCAN+rVV10 structures and lattice, and of those only rev-vdW-DF2 has dispersion. The cell keeps the untreated lattice, so a modified layer can be strained. Energies have no zero-point, thermal or spin–orbit terms, and none is a barrier. Each slab's energy had a search for lower electronic states, spin-polarised ones included (a lighter one in HSE06). Each gas is the lowest of a few shapes, in each functional's own lowest spin, which needn't be the measured ground state.", "starting_surface": "Zr₃₆O₇₂, over 133.1 Å². The slab was cut from the bulk crystal, with 3 trilayers, of which the lowest is held. Its back is bare and relaxed.", "search": "Basin hopping with short anneals, on the learned potentials PET-MAD-XS and PET-MAD-S (1.6), which have no spin, tried 9,265 structures, with the added atoms on the surface, in its bonds and beneath it. The lowest structures on like materials and with other added elements were also tried here, first on a learned potential. The surface's own atoms could move, but none was added or lost beyond the exchange, which fixes only the net composition. A structure didn't count if a molecule had come off, if two like added atoms had bonded, if one lay among the held atoms, or if it stood over 6 Å above the starting top. DFT calculated 16 of them and relaxed 8, with PET-MAD-S choosing the optimiser's steps. The lowest in this cell needn't be the real surface's form, nor one that it can reach.", "known_errors": "This surface's values haven't been checked against measurements. On elemental metals, r²SCAN+rVV10 overbound 14 measured adatoms by a mean 12% of their bonds (0.41 eV), and RPBE erred by 5%. Against nine measured enthalpies of reactions among main-group gases, the bare electronic energies were off by a mean 2% (0.16 eV) in r²SCAN+rVV10, 8% in RPBE, 5% in rev-vdW-DF2 and 2% in HSE06. Against four of tungsten's fluorides, which also lack spin–orbit coupling, r²SCAN+rVV10 overbound by a mean 7% (0.9 eV). Removal energies haven't been checked against measurements, and aren't etch rates. They can jump by several eV between coverages, with how well the hole heals. Of about 1,600 whose remaining atoms another calculation also reached, a fifth were over 10% lower with the rest in its lowest known form. RPBE's removal energies can be far below the others'. In one test each on Si, TiN and HfO₂, relaxing the slabs in RPBE at its own volume raised them by 1, 5 and 19% (up to 0.65 eV), which closed under a fifth of that difference. A second search, twice as hard and from another seed, ended over 0.05 eV a cell above or below the first in 3 of 78 plain overlayers, and in 33 of 76 rebuilt layers. Those 33 differed by a median 3% of the mean reaction energy (0.04 eV), and four by over 10%. On the same structures and one k-point, VASP differed from our DFT code by a mean 0.7% in both 173 reaction energies (0.01 eV) and 100 removal energies (0.03 eV).", "lowest_structure_in_r²SCAN+rVV10": "The added atoms lie on the surface, and break none of its back bonds.", "reaction_energies_eV (negative is downhill)": [{"reaction": "O(surface) + 2 HCl(g) → 2 Cl(surface) + H₂O(g)", "mean_from_the_starting_surface": {"r²SCAN+rVV10": -1.86, "RPBE": -0.83, "rev-vdW-DF2": -1.59, "HSE06": -1.5}, "methods_on_its_sign": "they agree", "mean_from_2_to_4_in_the_cell": {"r²SCAN+rVV10": -1.38, "RPBE": -0.4, "rev-vdW-DF2": -1.15, "HSE06": -1.04}}, {"reaction": "O(surface) + Cl₂(g) → 2 Cl(surface) + 1/2 O₂(g)", "mean_from_the_starting_surface": {"r²SCAN+rVV10": -1.3, "RPBE": -0.28, "rev-vdW-DF2": -0.89, "HSE06": -0.84}, "methods_on_its_sign": "they agree"}], "taking_off_an_atom": {"about": "The energy to take one atom of the surface into the gas, alone or with ligands from within 5 Å. PET-MAD-S ranked up to 12 unlike atoms that have enough within that reach, mostly with only their own and the nearest others, and DFT relaxed what the easiest of those left behind. That had no further search, so each value is an upper bound on its reaction's energy in this cell. A lone atom was taken from a modified site. Bonds and moves are net changes, since a like atom can drop into the hole. Only these products were tried.", "from_this_surface": [{"leaves_as": "ZrCl₄(g)", "its_unpaired_electrons_in_r²SCAN+rVV10": 0, "energy_eV": {"r²SCAN+rVV10": 6.08, "RPBE": 2.05, "rev-vdW-DF2": 5.26, "HSE06": 4.38}, "methods_on_the_sign": "they agree", "bonds_cut": {"Zr–O": 5, "Zr–Cl": 5}, "its_ligands": "It had 2 of its 4 ligands, and took 2 from other atoms.", "atoms_tried": 10, "largest_move_of_the_rest_Å": 0.93}]}, "the_modified_layer": {"about": "All in r²SCAN+rVV10, as means over each group. For the surface's own atoms, two numbers are the values before and after the modification. Bonds are judged by distance. A back bond joins two of the starting surface's atoms, other than H and terminal groups, and counts as broken once it's 25% longer or another atom has gone into it. ICOHP (more negative for a stronger covalent bond, and not a bond energy) and the bond order ICOBI come from our DFT code's own, still provisional projection, and compare only between bonds of the same elements. Bader's charges are left out where their basins are in doubt. Löwdin's depend on the projection, and show only trends.", "added_atoms": [{"atoms": "6 Cl, bonded to 2 Zr", "height_over_those_Å": 1.97, "Bader_charge_e": -0.68, "Löwdin_charge_e": -0.33, "Cl–Zr": {"length_Å": 2.652, "range_Å": [2.55, 2.86], "ICOHP_eV": -2.87, "ICOBI": 0.46}}, {"atoms": "1 Cl, bonded to 3 Zr", "height_over_those_Å": 1.49, "Bader_charge_e": -0.71, "Löwdin_charge_e": -0.31, "Cl–Zr": {"length_Å": 2.734, "range_Å": [2.71, 2.77], "ICOHP_eV": -2.28, "ICOBI": 0.34}}, {"atoms": "1 Cl, bonded to 1 Zr", "height_over_those_Å": 2.4, "Bader_charge_e": -0.66, "Löwdin_charge_e": -0.38, "Cl–Zr": {"length_Å": 2.411, "ICOHP_eV": -4.97, "ICOBI": 0.88}}], "lowest_and_highest_added_atom_over_the_starting_top_Å": [0.31, 1.39], "mean_distance_to_the_nearest_like_added_atom_Å": {"Cl": 3.53}, "the_surface's_atoms": [{"atoms": "8 Zr, bonded to 1 Cl of the added atoms", "rise_Å": -0.04, "Bader_charge_e": [2.65, 2.64], "change_of_Löwdin_charge_e": -0.07, "back_bonds_an_atom": {"before": 6.4, "kept": 5.9, "lost_in_the_exchange": 0.5}, "kept_back_bonds": {"to": "O", "length_Å": [2.165, 2.145], "ICOHP_eV": [-4.04, -4.14], "ICOBI": [0.541, 0.538]}}, {"atoms": "4 Zr, bonded to 2 Cl of the added atoms", "rise_Å": 0.0, "Bader_charge_e": [2.65, 2.62], "change_of_Löwdin_charge_e": -0.1, "back_bonds_an_atom": {"before": 6.0, "kept": 4.8, "lost_in_the_exchange": 1.2}, "kept_back_bonds": {"to": "O", "length_Å": [2.164, 2.105], "ICOHP_eV": [-4.07, -4.53], "ICOBI": [0.547, 0.604]}}], "broken_back_bonds_in_the_cell": 0}, "levels_eV": {"about": "The edges are the highest filled and lowest empty levels on the mesh, from the vacuum over the top face. The whole slab's are often states of its untreated back. They are a thin slab's, which may be surface states, and aren't the bulk's ionisation energy or electron affinity.", "edges": {"r²SCAN+rVV10": {"before": {"whole_slab": [-6.85, -2.73]}, "after": {"whole_slab": [-7.68, -4.16]}}, "HSE06": {"before": {"whole_slab": [-7.54, -2.34]}, "after": {"whole_slab": [-8.25, -3.79]}}}, "rise_of_the_vacuum_level_over_the_held_atoms'_potential": {"r²SCAN+rVV10": 1.26, "RPBE": 1.28, "rev-vdW-DF2": 1.15, "HSE06": 1.28}}, "other_structures": {"others_that_r²SCAN+rVV10_relaxed_to_within_0.01_to_0.2_eV_a_cell": 2, "some_with_other_sites_or_bonds (which needn't be the next lowest)": [{"r²SCAN+rVV10_energy_above_this_one_eV_a_cell": 1.36, "added_atoms": "7 Cl bonded to 2 Zr; 1 Cl bonded to 1 Zr. Broken bonds of the surface's own: 2."}]}, "structure": {"about": "Relaxed in r²SCAN+rVV10, in Cartesian Å, and without its 62 deepest atoms.", "cell": [[11.97, 0.0, 0.0], [-4.981, 11.115, 0.0], [0.0, 0.0, 28.0]], "added": ["Cl -0.87 7.18 12.20", "Cl 6.33 2.78 11.70", "Cl -2.87 10.58 11.69", "Cl 2.79 6.92 11.68", "Cl 0.57 2.78 11.45", "Cl 6.78 6.27 11.43", "Cl 1.18 10.21 11.39", "Cl 9.53 1.62 11.12"], "others": ["O 3.34 1.78 10.27", "O 4.00 9.16 10.23", "O -2.37 5.38 10.22", "Zr 4.97 7.28 9.93", "O 4.14 5.29 9.91", "O 6.44 8.91 9.90", "Zr -1.20 3.75 9.87", "Zr -0.70 11.02 9.86", "Zr -1.10 7.08 9.80", "O -1.52 9.07 9.77", "O 0.14 5.21 9.76", "Zr 4.53 3.33 9.58", "Zr 5.27 10.61 9.56", "Zr -3.59 9.48 9.48", "Zr 2.08 5.79 9.46", "O 0.19 0.22 9.46", "Zr 7.45 2.06 9.45", "O 0.91 7.60 9.40", "O 5.62 1.39 9.28", "Zr 1.55 1.77 9.23", "Zr 2.16 9.15 9.21", "Zr 7.84 5.46 9.18", "O 6.51 3.92 9.09", "O -3.24 7.45 8.93", "O 8.23 0.17 8.89", "O 2.41 3.76 8.86", "O 8.96 3.47 8.72", "O 3.31 7.36 8.61", "O 2.58 0.00 8.61", "O -0.25 2.73 8.43", "O 6.11 6.58 8.39", "O 0.48 10.14 8.38", "O -1.13 6.63 7.65", "O 5.22 10.29 7.62", "O 4.47 2.99 7.57", "O -3.98 9.41 7.31", "O 1.67 5.71 7.28", "O 7.32 1.97 7.22", "O 8.14 5.56 7.10", "O 2.50 9.31 7.09", "O 1.76 1.90 7.07", "Zr -2.80 7.56 6.81"]}, "run_times": ["r²SCAN+rVV10 relaxation of the starting surface in our DFT code, with other functionals' single points (108 atoms): 527 s on 16 vCPUs (AMD EPYC).", "r²SCAN+rVV10 relaxations of a gas in our DFT code, with other functionals' single points, 5 runs (2 to 5 atoms): 93 to 800 s each on 8 vCPUs (AMD EPYC).", "relaxations with the treatment undone, on the learned potential PET-MAD-S (1.6): 149 s on 16 vCPUs (AMD EPYC).", "HSE06 single points in our DFT code, from r²SCAN+rVV10's states, 2 runs (108 to 112 atoms): 49 to 75 s each on one H200.", "basin hopping on the learned potentials PET-MAD-XS and PET-MAD-S (1.6), 2 runs (112 atoms): 2,222 to 2,880 s each on 16 vCPUs (AMD EPYC).", "r²SCAN+rVV10 relaxations of a coverage's candidates in our DFT code, with other functionals' single points (112 atoms): 1,889 s on 16 vCPUs (AMD EPYC).", "relaxations with a learned potential, and not DFT, 2 runs (112 atoms): 1 to 2 s each on one shared H100.", "r²SCAN+rVV10 relaxations of the surfaces that products leave behind, in our DFT code, with other functionals' single points (107 atoms): 890 s on 16 vCPUs (AMD EPYC)."]}